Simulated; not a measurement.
{"formula": "Ba4PdTaO8", "space_group": "Cmmm", "property": "effective masses", "method": {"name": "r²SCAN without spin–orbit coupling or phonons, as the bare bands' conductivity masses, averaged over each edge's carriers at 300 K", "program": "The DFT code and BoltzTraP2 26.3.1", "known_error": "We have no test on magnets, whose masses depend strongly on the functional."}, "notes": ["A carrier's mass is the harmonic mean over directions.", "The distance to the next band is the least at one k-point, among the states within 0.1 eV of the edge.", "Spin–orbit coupling on its heavy atoms can change the masses markedly.", "The moments are held in their order, which a real crystal may have lost at 300 K. Another order, even of nearly the same energy, can halve or double a heavy mass.", "Values are capped at 50 mₑ. A heavier mass is only rough, and the interpolation's noise can make it far too light.", "The remaining notes are on the crystal's structure and ground state.", "r²SCAN can choose the wrong magnetic order, or give one to a crystal that really has none."], "caution": "Some of these results are doubtful; see the notes after them.", "structure": {"cell": {"a": 5.856, "b": 13.178, "c": 5.847}, "sites": [["Ba", "4i", 0, 0.3546, 0], ["Ba", "4j", 0, 0.1434, 0.5], ["Pd", "2a", 0, 0, 0], ["Ta", "2c", 0.5, 0, 0.5], ["O", "4i", 0, 0.1561, 0], ["O", "4j", 0, 0.3468, 0.5], ["O", "8o", 0.2615, 0, 0.2614]], "relaxed_in": "r²SCAN", "starting_structure": "a calculated one, made by putting other elements into a structure from the Materials Project or the Crystallography Open Database and relaxing it with the learned potential PET-OMat"}, "values": {"electron_mass_mₑ": 0.81, "electron_masses_by_direction_mₑ": {"along a": 0.54, "along c": 0.54, "along b": "over 50"}, "electron_density_of_states_mass_mₑ": 3.4, "effective_density_of_conduction_states_at_300_K_per_cm3": 1.6e+20, "distance_to_the_next_conduction_band_of_its_spin_eV": 0.52, "hole_mass_mₑ": 0.95, "hole_masses_by_direction_mₑ": {"along c": 0.62, "along a": 0.64, "along b": "over 50"}, "hole_density_of_states_mass_mₑ": 4.0, "effective_density_of_valence_states_at_300_K_per_cm3": 2e+20, "distance_to_the_next_valence_band_of_its_spin_eV": 0.55}, "ground_state": {"method": "r²SCAN", "program": "dft", "energy_above_hull_meV_per_atom": 11, "magnetic_order": "antiferromagnetic"}, "notes_on_the_results": {"notes": ["Electrons: 0.54 mₑ along a, 0.54 along c and 540 along b, with a harmonic mean of 0.81. Their density-of-states mass, with all bands and valleys, is 3.41 mₑ. At the edge's own wavevector, the next band of its spin lies 0.74 eV higher. Among the states within 0.1 eV of the edge, that vertical distance falls to about 0.52 eV.", "Holes: 0.62 mₑ along c, 0.64 along a and 1800 along b, with a harmonic mean of 0.95. Their density-of-states mass, with all bands and valleys, is 4.03 mₑ. At the edge's own wavevector, the next band of its spin lies 0.89 eV lower. Among the states within 0.1 eV of the edge, that vertical distance falls to about 0.55 eV.", "The gap of these bands, 0.94 eV, is well under HSE06's, 2.36, so their edges may be other states than the real ones, or have other shapes.", "The magnetic cell is twice as large as the crystal's primitive cell. That folds the bands, so the next band can be the same one, brought from another wavevector.", "The remaining notes are on the crystal's structure and ground state.", "Without a U, the gap in r²SCAN of a compound with moments on an open d shell can be several times too narrow."]}, "run_times": {"this_property": ["r²SCAN single point with band energies, 7 runs (28 atoms, 96 k-points, spin-polarised): from 35 s (bands at 1 k-point) to 1.8 min (bands at 320 k-points) on 16 vCPUs (AMD EPYC), summing to 9.2 min.", "BoltzTraP2, band interpolation and Boltzmann transport (28 atoms, 6 bands, 808 irreducible k-points): 14 s on 4 vCPUs (Intel Xeon).", "Together these used 2.5 vCPU-hours."]}}